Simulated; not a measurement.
{"formula": "ScAl", "space_group": "Pm-3m", "property": "relaxed structure and ground state", "method": {"name": "vdW-DF2", "program": "VASP 6.6.1", "in_general": "The crystal is relaxed with density functional theory in VASP, a plane-wave PAW code, using vdW-DF2, a nonlocal van der Waals functional, with spin. DFT starts from a learned potential's guess (PET-MAD or PET-OMat) where that lies near the starting structure, and from the starting structure too where the guess goes far. A few collinear magnetic orders are tried wherever a moment survives, and the relaxation keeps the starting symmetry unless such an order lowers it. All this is at 0 K, for perfectly ordered crystals, without zero-point energy, spin–orbit coupling or a Hubbard U. VASP gives the energies, forces and stresses, and our own optimiser moves the atoms and the cell, with the stress corrected for the finite cutoff."}, "structure": {"cell": {"a": 3.406}, "sites": [["Sc", "1a", 0, 0, 0], ["Al", "1b", 0.5, 0.5, 0.5]], "relaxed_in": "vdW-DF2", "starting_structure": "a calculated one from the Materials Project", "before_relaxation": {"space_group": "Pm-3m", "cell": {"a": 3.37}, "sites": [["Sc", "1a", 0, 0, 0], ["Al", "1b", 0.5, 0.5, 0.5]]}}, "values": {"volume_Å3_per_atom": 19.76, "density_g_per_cm3": 3.02, "formation_energy_eV_per_atom": -0.45, "band_gap_eV": 0.0, "magnetic_order": "none"}, "notes_on_the_results": {"notes": ["Relaxed ScAl: space group Pm-3m, 2 atoms in the primitive cell, 19.76 Å³ per atom, 3.02 g/cm³", "Neighbours: Sc has 8 Al at 2.95 Å and 6 Sc at 3.41 Å. Al has 8 Sc at 2.95 Å [cube]. The shortest Al–Al distance is 3.41 Å.", "Formation energy: −0.450 eV per atom, from hcp Sc (space group P6_3/mmc) and fcc Al (space group Fm-3m).", "Magnetism: no moments. No lower state came from starting with parallel spins.", "Band gap (vdW-DF2): none, so it is a metal. The density of states at the Fermi level, averaged over about 0.1 eV, is 0.42 per eV per atom."]}, "run_times": {"this_calculation": ["VASP, vdW-DF2 single point, 3 runs (2 atoms, light settings): from 12 s (11×11×11 k-mesh) to 31 s (11×11×11 k-mesh, spin-polarised) on 16 vCPUs (AMD EPYC), summing to 56 s.", "The learned potential PET-OMat, finite-difference Hessian to precondition DFT's relaxation, 2 runs (2 atoms): 8 to 9 s each on 4 vCPUs (AMD EPYC).", "VASP, vdW-DF2 relaxation, 2 runs (2 atoms): 42 s (2,916 k-points, 3 steps) and 67 s (1,024 k-points, 4 steps) on 16 vCPUs (AMD EPYC).", "VASP, vdW-DF2 single point with band energies (2 atoms, 1,024 k-points, bands at 118 k-points): 19 s on 16 vCPUs (AMD EPYC).", "Together these used 50 vCPU-minutes."]}}